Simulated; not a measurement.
{"formula": "LuCo3B2", "space_group": "P6/mmm", "property": "relaxed structure and ground state", "method": {"name": "r²SCAN+rVV10", "program": "dft", "in_general": "The crystal is relaxed with density functional theory in a plane-wave PAW code, using r²SCAN+rVV10, with spin. That is r²SCAN, a meta-GGA functional, with the nonlocal rVV10 term for dispersion forces. DFT starts from a learned potential's guess (PET-MAD or PET-OMat) where that lies near the starting structure, and from the starting structure too where the guess goes far. A few collinear magnetic orders are tried wherever a moment survives, and the relaxation keeps the starting symmetry unless such an order lowers it. All this is at 0 K, for perfectly ordered crystals, without zero-point energy, spin–orbit coupling or a Hubbard U.", "caveats": ["In our tests, without rVV10, r²SCAN made most magnetic metals' net moments too large, a few by over half. A weak moment can be several times too large, and even a large one may not be real.", "r²SCAN puts the magnetic metals Cr, Fe and Co too low in energy beside many of their compounds, so one that has been made can seem unstable, most of all where that element is among its competing phases. In our tests, the formation energies of CoSb, Co₂P, Zr₂Co, HfCo₂, FeGe, FeSi and Cr₃Si lay about 0.1 to 0.2 eV per atom above measured ones, but those of Pt's alloys with Cr or Fe (CrPt₃, FePt, FePt₃ and Fe₃Pt) lay about as far below."]}, "notes": ["r²SCAN puts the magnetic metals Cr, Fe and Co too low in energy beside many of their compounds, so one that has been made can seem unstable, most of all where that element is among its competing phases. In our tests, the formation energies of CoSb, Co₂P, Zr₂Co, HfCo₂, FeGe, FeSi and Cr₃Si lay about 0.1 to 0.2 eV per atom above measured ones, but those of Pt's alloys with Cr or Fe (CrPt₃, FePt, FePt₃ and Fe₃Pt) lay about as far below.", "In our tests, without rVV10, r²SCAN made most magnetic metals' net moments too large, a few by over half. A weak moment can be several times too large, and even a large one may not be real."], "structure": {"cell": {"a": 4.958, "c": 2.923}, "sites": [["Lu", "1a", 0, 0, 0], ["Co", "3g", 0.5, 0, 0.5], ["B", "2c", "1/3", "2/3", 0]], "relaxed_in": "r²SCAN+rVV10", "starting_structure": "a measured one from the Crystallography Open Database", "before_relaxation": {"space_group": "P6/mmm", "cell": {"a": 4.959, "c": 3.035}, "sites": [["Lu", "1a", 0, 0, 0], ["Co", "3g", 0.5, 0, 0.5], ["B", "2c", "1/3", "2/3", 0]]}}, "values": {"volume_Å3_per_atom": 10.37, "density_g_per_cm3": 9.97, "formation_energy_eV_per_atom": -0.461, "cohesive_energy_eV_per_atom": 5.82, "band_gap_eV": 0.0, "magnetic_order": "ferrimagnetic", "net_spin_moment_μB_per_formula_unit": 0.26, "largest_atomic_spin_moment_μB": 0.56}, "measured": ["Measured at an unlisted temperature: a = 4.959 Å and c = 3.035 Å (Dopovidi Akademii Nauk Ukrains'koi RSR, Seriya A: Fiziko-Tekhnichni ta Matematichni Nauki, page 939, 1969; COD 1510620). The relaxed volume is 3.7% smaller."], "notes_on_the_results": {"notes": ["Relaxed LuCo₃B₂: space group P6/mmm, 6 atoms in the primitive cell, 10.37 Å³ per atom, 9.97 g/cm³", "Neighbours: Lu has 6 B at 2.86 Å, 12 Co at 2.88 Å and 2 Lu at 2.92 Å. Co has 4 B at 2.05 Å, 4 Co at 2.48 Å and 4 Lu at 2.88 Å. B has 6 Co at 2.05 Å and 3 Lu at 2.86 Å [BCo₆Lu₃ tricapped trigonal prism].", "Formation energy: −0.461 eV per atom, from hcp Lu (space group P6_3/mmc, ferromagnetic in r²SCAN+rVV10, unlike the real metal; the moments lower it by about 25 meV per atom), ferromagnetic fcc Co (space group Fm-3m, lower in r²SCAN+rVV10 than its usual form) and α-rhombohedral B (space group R-3m).", "Magnetism: ferrimagnetic, with a net moment of 0.26 μB per formula unit (μ₀M = 0.050 T). Spins are opposed in 2/3 of the Co–Co pairs at 2.48 Å and in none at 2.92 Å. The moments within atomic spheres, whose radii are about 0.4 of each atom's shortest bond and so grow with it, are Co 0.45 and −0.56 μB.", "This is the lowest state found from seven collinear starts. On the structure relaxed from parallel spins, rougher runs with fewer k-points give the states these energies in meV per Co, by the share of Co–Co pairs that are opposed: this order (2/3 at 2.48 Å), −9.6; 1/3 at 2.48 Å, −7.1; parallel, 0; no moments, +10.2. With each relaxed and with the full k-points, this state lies 8.6 meV per Co below parallel spins.", "Band gap (r²SCAN+rVV10): none, so it is a metal. The density of states at the Fermi level, averaged over about 0.1 eV, is 0.34 per eV per atom. Its spin polarisation is 5%, in favour of the minority spin."], "on_the_method": {"caveats": ["Its ground state is ferrimagnetic by opposed spins, unequal in size or number, on sites that are all alike in the starting structure."]}}, "run_times": {"this_calculation": ["r²SCAN+rVV10 single point, 7 runs: from 4 s (6 atoms, 588 k-points, light settings) to 20 s (6 atoms, 1,700 k-points, spin-polarised) on 4 vCPUs, summing to 62 s.", "r²SCAN+rVV10 single point, 5 runs (spin-polarised): from 5 s (12 atoms, 294 k-points, light settings) to 18 s (12 atoms, 850 k-points) on 16 vCPUs (AMD EPYC), summing to 48 s.", "r²SCAN+rVV10 relaxation, 4 runs (spin-polarised): from 7 s (6 atoms, 1,700 k-points, 5 steps) to 48 s (12 atoms, 850 k-points, 4 steps) on 16 vCPUs, summing to 1.9 min.", "r²SCAN+rVV10 single point with band energies (6 atoms, 1,700 k-points, bands at 544 k-points, spin-polarised): 11 s on 16 vCPUs (AMD EPYC).", "Together these used 50 vCPU-minutes."]}}